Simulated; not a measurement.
{"formula": "Sc5Co2Ag", "space_group": "I4/mcm", "property": "magnetocrystalline anisotropy and orbital moments", "method": {"name": "r²SCAN with spin–orbit coupling, in the projected form, by second variation, summed by tetrahedra, without the spins' canting", "program": "dft", "known_error": "On 20 ferromagnetic metals in our tests, given their measured structures and orders, it had the measured easy direction for 16 and the anisotropy constant within a factor of two for 10, but another order can reverse its sign. r²SCAN has no unique form for spins that can tilt. On 60 random magnets with small cells, in the DFT code but with smearing, older PAW data and coarser k-meshes, the spin–orbit part in its multicollinear form, which we trust less, differed from the projected form's by a median of 21%, and had the other sign for 6."}, "notes": ["The anisotropy is for 0 K, and includes the dipolar energy. We haven't tested the orbital moments against measurements.", "An element's sites are numbered as they come in the structure.", "The remaining notes are on the crystal's structure and ground state.", "r²SCAN puts the magnetic metals Cr, Fe and Co too low in energy beside many of their compounds, so one that has been made can seem unstable, most of all where that element is among its competing phases.", "r²SCAN can give a metal moments that are too large, or that the real one lacks, and can choose the wrong order."], "caution": "The crystal's structure or ground state is in some doubt; see the notes after the results.", "structure": {"cell": {"a": 7.16, "c": 11.924}, "sites": [["Sc", "4c", 0, 0, 0], ["Sc", "16l", 0.1562, 0.6562, 0.1359], ["Co", "8h", 0.3617, 0.8617, 0], ["Ag", "4a", 0, 0, 0.25]], "relaxed_in": "r²SCAN", "starting_structure": "a calculated one from the Alexandria database"}, "values": {"anisotropy_constant_MJ_per_m3": 0.089, "anisotropy_energy_meV_per_magnetic_atom": 0.042, "easy_axis": "c", "direction_is_clear_of_the_k_point_error": true, "orbital_moments_μB": {"spins along c": {"Sc1": -0.001, "Sc2": -0.003, "Co": 0.034}, "spins along a": {"Sc1": -0.01, "Sc2": -0.005, "Co": 0.033}}}, "ground_state": {"method": "r²SCAN", "program": "dft", "energy_above_hull_meV_per_atom": 59, "magnetic_order": "ferrimagnetic", "kind_of_order_is_decided_in_this_method": false}, "notes_on_the_results": {"notes": ["Spin–orbit coupling is added to the collinear state by second variation. In r²SCAN the spin moments within atomic spheres are Sc1 −0.13, Sc2 −0.12, Co 0.72 μB.", "The easy axis is c. Spins at right angles to it, along a, cost 0.042 meV per magnetic atom more, so K = 0.089 MJ/m³, to within about 0.018 from the k-points and how they are summed.", "In meV per magnetic atom, the energy along a less that along c is made of +0.0379 from spin–orbit coupling in second variation with smearing, +0.0047 from removing the smearing and −0.0003 from the dipolar fields between the atoms (without a sample's shape). Half the change in each element's spin–orbit energy is Sc +0.0004, Co +0.0432, Ag −0.0091. That splits what two elements cause together equally between them, and would add up to the first part if second order were exact.", "Orbital moments are means over a site's atoms, projected on orthogonalised (Löwdin) atomic orbitals, in second variation, and positive where parallel to the atom's spin.", "The dipolar part is summed over the spin density of the run without spin–orbit coupling. It leaves out each atom's field on itself, taking an atom to be all the points that lie nearest to it. With touching spheres as the atoms, it would be −0.001 meV per magnetic atom, in place of +0.000.", "In its projected form, r²SCAN sees the spin density only along the direction that is being tested, so a tilt of the spins away from that direction has no exchange field. Symmetry lets the spins cant when they lie along some of these directions. The projected form leaves out the energy of that canting, which can exceed the whole anisotropy, and reverse its sign.", "The finest k-mesh has 1,024 points. The directions' energies are summed on it by tetrahedra, which have no smearing but converge more slowly with the k-mesh. The density, the spin and orbital moments and the elements' shares have a Gaussian smearing of 0.1 eV. The PAW data and the cutoff, of 561 eV, are the defaults of the DFT code.", "The remaining notes are on the crystal's structure and ground state.", "The magnetic order is undecided, since the lowest states are too close to rank with confidence."]}, "run_times": {"this_property": ["r²SCAN single point (16 atoms, 128 k-points, spin-polarised): 3.1 min on 4 vCPUs (Intel Xeon).", "NumPy and SciPy, dipolar sum over the spin density: 30 s on 4 vCPUs (Intel Xeon).", "r²SCAN single point with force-theorem magnetic anisotropy, continued from the converged state, 2 runs (16 atoms, 128 k-points, spin-polarised): 5.1 min and 15 min (1,024-point k-mesh for the non-self-consistent bands) on 4 vCPUs (Intel Xeon).", "Together these used 95 vCPU-minutes."]}}